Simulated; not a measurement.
{"formula": "Tl3CoCl5", "space_group": "I4/mcm", "property": "relaxed structure and formation energy", "method": {"name": "r²SCAN+U+rVV10 (U = 2.3 eV on Co)", "program": "our DFT code", "known_error": "On oxides and halides with a U in our tests, it missed measured formation enthalpies by 0.03 eV per atom and volumes by 2% on average. Its competing phases and elements may have used any of our builds. Put on one zero, their energies agreed within 0.13 meV per atom in nine of ten, but about one magnetic run in fifty ended in another state."}, "notes": ["The values with spin–orbit coupling rest on a further run, with no atom moved and the spins started along c. All the others leave it out. In our tests on six compounds, our DFT code and VASP differed by 0.01 eV per atom on average in the coupling's effect on the formation energy.", "The hull is built from a list of measured and predicted phases of these elements, in the same method. Most of those were relaxed by a learned potential and then loosely by DFT, which in a few left the potential's cell as it was.", "The energies of the metals with a U, and of O₂, F₂ and Cl₂, each have a shift that is fitted to measured formation enthalpies.", "A label such as Tl1 counts that element's sites, in the structure's order.", "The formation energy is relative to hcp Tl, Co's fitted energy and Cl₂'s fitted energy.", "Our list of phases has no other structure of this formula, so none was compared.", "In our tests on five chlorides and bromides, the gap in r²SCAN with a U was up to 1.5 eV too narrow.", "r²SCAN+U+rVV10 can choose the wrong magnetic order, or give one to a crystal that really has none."], "caution": "Some of these results are doubtful; see the notes after them.", "values": {"formation_energy_eV_per_atom": -1.133, "energy_above_hull_meV_per_atom": 3, "band_gap_eV": 2.79, "gap_is_direct": false, "least_direct_gap_eV": 2.82, "density_g_per_cm3": 5.75, "volume_Å3_per_atom": 27.23, "magnetic_order": "antiferromagnetic", "kind_of_order_is_decided_in_this_method": true, "net_moment_μB_per_formula_unit": 0.0, "formation_energy_with_spin_orbit_eV_per_atom": -1.072, "band_gap_with_spin_orbit_eV": 2.73, "dimensions_of_bonding": 3, "is_polar": false, "nearest_neighbours_Å": {"Co–Cl": 2.27, "Tl–Cl": 3.11}, "neighbours": {"Tl1": "10 Cl (8 at 3.40 and 2 at 3.63 Å)", "Tl2": "8 Cl (2 at 3.11, 2 at 3.14 and 4 at 3.40 Å) and 1 Tl at 3.62 Å", "Co": "4 Cl at 2.27 Å [CoCl₄ tetrahedron, angles 105 to 112°]", "Cl1": "6 Tl (4 at 3.11 and 2 at 3.63 Å)", "Cl2": "1 Co at 2.27 Å and 5 Tl (1 at 3.14 and 4 at 3.40 Å)"}, "lowest_mixture_of_other_formulas": [{"formula": "TlCoCl3", "space_group": "Pnma", "share_of_atoms": 0.556, "formation_energy_eV_per_atom": -1.117, "structure_is_by_analogy": true}, {"formula": "TlCl", "space_group": "Pm-3m", "share_of_atoms": 0.444, "formation_energy_eV_per_atom": -1.158, "structure_is_from": "the Materials Project"}], "energy_above_that_mixture_meV_per_atom": 3}, "measured": ["Measured at an unlisted temperature: a = 8.431 Å and c = 14.497 Å (Amit et al., Israel Journal of Chemistry 11, 749, 1973; COD 1523977). The relaxed volume is 4.9% smaller. In the measured cell, the relaxed fractional coordinates put every atom within 0.10 Å of its measured place. One Co atom's 4 nearest Cl in the measured crystal lie at a mean of 2.21 Å, and in the relaxed one the same atoms lie at a mean of 2.27 Å. Either the calculation or the measurement may be at fault, since published coordinates are often much less sure than the cell.", "Measured: volume 28.62 Å³/atom (diffraction)."], "structure": {"cell": {"a": 8.222, "c": 14.502}, "sites": [["Tl", "4a", 0, 0, 0.25], ["Tl", "8h", 0.1559, 0.6559, 0], ["Co", "4b", 0, 0.5, 0.25], ["Cl", "4c", 0, 0, 0], ["Cl", "16l", 0.1548, 0.6548, 0.3453]], "relaxed_in": "r²SCAN+U+rVV10 (U = 2.3 eV on Co)", "before_relaxation": {"source": "a measured one from the Crystallography Open Database", "space_group": "I4/mcm", "cell": {"a": 8.431, "c": 14.497}, "sites": [["Tl", "4a", 0, 0, 0.25], ["Tl", "8h", 0.16, 0.66, 0], ["Co", "4b", 0, 0.5, 0.25], ["Cl", "4c", 0, 0, 0], ["Cl", "16l", 0.15, 0.65, 0.34]]}}, "notes_on_the_results": {"notes": ["A learned potential took the relaxation's first steps, and DFT finished it. Its relaxation looked for no distortion of lower symmetry, except any that an order of spins or orbitals brings. A separate calculation of its harmonic phonons, in the same method, gave an imaginary mode. That may mean that the crystal would distort at 0 K, but in a metal or a magnet it can also be only an error of that calculation. These values are for the structure as given.", "Through its 10 Cl, Tl1 shares faces with 8 Tl, edges with 4 Tl and 4 Co, and corners with 10 Tl. Through its 8 Cl, Tl2 shares faces with 9 Tl, edges with 2 Co, and corners with 6 Tl and 2 Co. Through its 4 Cl, Co shares edges with 8 Tl, and corners with 4 Tl.", "The relaxed crystal is itself among the listed phases, one from the Materials Project, and the Materials Project or the COD lists a sample in its space group.", "Occupations of the d shells' natural orbitals, out of 1 for each spin, with U = 2.3 eV on Co: Co, majority 1.00 × 2, 0.99 × 3 and minority 0.99 × 2, 0.12 × 2, 0.10.", "The electrons with a U may settle in several states, and this is the lowest that a search found in this cell.", "The band gap is indirect, from the zone-boundary point k = (0, 0, 1) to Γ. The least direct gap lies at Γ. Here k is in the reciprocal axes of the conventional cell."]}, "run_times": {"relaxation_and_ground_state": ["Our DFT code, r²SCAN+U+rVV10 single point, 9 runs (18 atoms, spin-polarised): from 15 s (16 k-points) to 23 s (3×3×3 k-mesh, light settings) on 4 vCPUs (AMD EPYC), summing to 2.8 min.", "Our DFT code, r²SCAN+U+rVV10 single point, 5 runs (36 atoms, 16 k-points, spin-polarised, light settings): 13 to 19 s each on 16 vCPUs (AMD EPYC), summing to 78 s.", "Our DFT code, r²SCAN+U+rVV10 search for the lowest filling of the orbitals, 2 runs (18 atoms, 9 k-points, spin-polarised, light settings): 27 s to 1.9 min each on 4 vCPUs (AMD EPYC).", "Our DFT code, r²SCAN+U+rVV10 relaxation, 3 runs (18 atoms, spin-polarised): from 14 s to 20 s (both of those: 75 k-points, 2 steps) on 16 vCPUs (AMD EPYC), summing to 49 s.", "Our DFT code, r²SCAN+U+rVV10 single point (18 atoms, 3×3×3 k-mesh, light settings): 19 s on 4 vCPUs (AMD EPYC).", "Our DFT code, r²SCAN+U+rVV10 single point with band energies, 4 runs (18 atoms, spin-polarised): from 14 s (16 k-points, bands at 10 k-points) to 35 s (75 k-points, bands at 38 k-points) on 16 vCPUs (AMD EPYC), summing to 91 s.", "Our DFT code, r²SCAN+U+rVV10+SOC single point with band energies (18 atoms, 16 k-points, bands at 10 k-points): 99 s on 16 vCPUs (AMD EPYC).", "Together these used 1.8 vCPU-hours."]}}